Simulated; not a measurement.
{"formula": "SrTaO2N", "space_group": "I4/mcm", "property": "relaxed structure and formation energy", "method": {"name": "r²SCAN", "program": "dft", "known_error": "On oxides and halides in our tests, it missed measured formation enthalpies by 0.07 eV per atom and volumes by 1% on average. Its competing phases and elements may have used any of our builds. Put on one zero, their energies agreed within 0.13 meV per atom in nine of ten, but about one magnetic run in fifty ended in another state."}, "notes": ["A learned potential took the relaxation's first steps, and DFT finished it. No distortion of lower symmetry was looked for, except any that an order of spins or orbitals brings, so the crystal may be unstable against one.", "The values with spin–orbit coupling rest on a further run, with no atom moved. All the others leave it out.", "The hull is built from a list of measured and predicted phases of these elements, in the same method. Most of those were relaxed by a learned potential and then loosely by DFT, which in a few left the potential's cell as it was.", "In our tests the cohesive energies of 22 transition metals missed by 0.4 eV per atom on average, and a compound carries its elements' errors in proportion.", "The formation energy is relative to fcc Sr (ferromagnetic in r²SCAN, unlike the real metal; the moments lower that metal by about 8 meV per Sr atom), bcc Ta, O₂ molecules and N₂ molecules.", "A real form can lie above another if it is made at high pressure or temperature. DFT can also misrank two forms, as r²SCAN puts rutile above anatase, and hcp Co above bcc.", "The gap in r²SCAN is typically 20 to 30% too narrow, by our tests."], "structure": {"cell": {"a": 5.621, "c": 8.191}, "sites": [["Sr", "4b", 0, 0.5, 0.25], ["Ta", "4c", 0, 0, 0], ["O", "8h", 0.2026, 0.7026, 0], ["N", "4a", 0, 0, 0.25]], "relaxed_in": "r²SCAN", "before_relaxation": {"source": "a calculated one from the Materials Project", "space_group": "I4/mcm", "cell": {"a": 5.676, "c": 8.253}, "sites": [["Sr", "4b", 0, 0.5, 0.25], ["Ta", "4c", 0, 0, 0], ["O", "8h", 0.2054, 0.7054, 0], ["N", "4a", 0, 0, 0.25]]}}, "values": {"formation_energy_eV_per_atom": -2.63, "energy_above_hull_meV_per_atom": 48, "cohesive_energy_eV_per_atom": 6.67, "band_gap_eV": 1.2, "gap_is_direct": true, "least_direct_gap_eV": 1.2, "density_g_per_cm3": 8.07, "volume_Å3_per_atom": 12.94, "magnetic_order": "none", "formation_energy_with_spin_orbit_eV_per_atom": -2.627, "band_gap_with_spin_orbit_eV": 1.11, "least_direct_gap_with_spin_orbit_eV": 1.11, "dimensions_of_bonding": 3, "is_polar": false, "nearest_neighbours_Å": {"Ta–O": 2.02, "Ta–N": 2.05, "Sr–O": 2.61}, "neighbours": {"Sr": "8 O (4 at 2.61 and 4 at 3.13 Å) and 4 N at 2.81 Å [distorted SrO₈N₄ cuboctahedron]", "Ta": "4 O at 2.02 Å and 2 N at 2.05 Å [TaO₄N₂ octahedron]", "O": "2 Ta at 2.02 Å (159° apart) and 4 Sr (2 at 2.61 and 2 at 3.13 Å)", "N": "2 Ta at 2.05 Å (180° apart) and 4 Sr at 2.81 Å"}, "shortest_distances_of_other_pairs_Å": {"Sr–Ta": 3.48, "Sr–Sr": 3.97, "Ta–Ta": 3.97}, "lowest_mixture_of_other_formulas": [{"formula": "Sr2TaO3N", "space_group": "Cmcm", "share_of_atoms": 0.467, "formation_energy_eV_per_atom": -2.794, "structure_is_from": "OQMD"}, {"formula": "Sr5Ta4O15", "space_group": "P-3c1", "share_of_atoms": 0.32, "formation_energy_eV_per_atom": -3.329, "structure_is_from": "the Materials Project"}, {"formula": "Ta3N5", "space_group": "Cmcm", "share_of_atoms": 0.213, "formation_energy_eV_per_atom": -1.274, "structure_is_from": "the Materials Project"}], "energy_above_that_mixture_meV_per_atom": 11}, "measured": ["Measured: band gap 2.1 eV (tetragonal perovskite, powder, diffuse reflectance).", "Measured: optical gap 2.1 eV (powder, diffuse reflectance onset).", "Measured: optical gap 2.1 eV (perovskite, powder, 298 K, diffuse reflectance onset)."], "notes_on_the_results": {"notes": ["Through its 8 O and 4 N, Sr shares faces with 6 Sr and 8 Ta, and corners with 12 Sr. Through its 4 O and 2 N, Ta shares faces with 8 Sr, and corners with 6 Ta (Ta–O/N–Ta 159 to 180°).", "The crystal lies 48 meV per atom above another structure of this formula, one from the Materials Project in space group Pmc2_1. That structure has a formation energy of −2.678 eV per atom and 13.2 Å³ per atom, and is listed with 10 atoms in its primitive cell. On its own mesh of k-points, that structure's gap is 1.6 eV in r²SCAN.", "The relaxed crystal is itself among the listed phases, one from the Materials Project, and the Materials Project or the COD lists a sample in its space group.", "No moments survive from a start with parallel spins.", "The band gap is direct, at Γ."]}, "run_times": {"relaxation_and_ground_state": ["r²SCAN single point, 3 runs (10 atoms): from 5 s (75 k-points) to 7 s (7×7×7 k-mesh) on 4 vCPUs (AMD EPYC), summing to 19 s.", "r²SCAN relaxation (10 atoms, 75 k-points, 6 steps): 7 s on 4 vCPUs (AMD EPYC).", "r²SCAN single point with band energies, 2 runs (10 atoms, 75 k-points): 7 s (bands at 23 k-points) and 8 s (bands at 61 k-points) on 4 vCPUs (AMD EPYC).", "r²SCAN+SOC single point with band energies (10 atoms, 75 k-points, bands at 10 k-points): 10 s on 4 vCPUs (AMD EPYC).", "Together these used 3.4 vCPU-minutes."]}}